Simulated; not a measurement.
{"formula": "BaNb(PO4)2", "space_group": "C2/m", "property": "dielectric response", "method": {"name": "r²SCAN finite displacements for the vibrations and the Born charges, by forces and Berry phases, and HSE06 perturbation theory for the electronic permittivity, at 0 K, in its magnetic order and averaged over that order's domains", "program": "dft", "known_error": "In our tests of this method on magnetic insulators in which HSE06 gave a value, most of them with a U, the electronic permittivity was typically 5% from the measured one (12 crystals, whose mean errors reached 10%), and the static one typically 7% (15, many measured at room temperature, whose mean errors reached 21%), but no tested crystal had a moment on a 4d or 5d metal."}, "notes": ["Perturbation theory here doesn't take r²SCAN with spin, so the electronic permittivity is HSE06's, on the same structure.", "The indices and the reflectance, at normal incidence, hold well below the gap and above the vibrations, and the polarisability is by Clausius and Mossotti's relation. A single permittivity is a mean over directions, and the single index and the reflectance follow from the mean electronic permittivity. The principal indices are listed lowest first, and the birefringence is their spread.", "Tensors have x along a and y in the plane of a and b, and a Born tensor is that of the atom at its site's listed position, with a row for each direction of the field. An element's sites are numbered in the structure's order.", "The listed frequencies are harmonic, at Γ and transverse, with each degenerate set given once. Stability away from Γ wasn't calculated.", "The remaining notes are on the crystal's structure and ground state.", "r²SCAN can choose the wrong magnetic order, or give one to a crystal that really has none."], "caution": "Some of these results are doubtful; see the notes after them.", "values": {"static_permittivity": 11.2, "electronic_permittivity": 2.95, "ionic_permittivity": 8.23, "refractive_index": 1.72, "principal_refractive_indices": [1.693, 1.719, 1.742], "birefringence": 0.049, "reflectance_below_the_gap": 0.07, "electronic_polarisability_Å3_per_formula_unit": 16.5, "static_permittivity_tensor": [[11.2, 0, 0.55], [0, 14.7, 0], [0.55, 0, 7.6]], "electronic_permittivity_tensor": [[3.01, 0, 0.06], [0, 2.96, 0], [0.06, 0, 2.9]], "born_charges_e": [{"site": "Ba", "mean": 2.77, "tensor": [[2.45, 0, 0.1], [0, 2.47, 0], [-0.24, 0, 3.4]]}, {"site": "Nb", "mean": 5.11, "tensor": [[6.31, 0, -0.63], [0, 4.71, 0], [0.97, 0, 4.32]]}, {"site": "P", "mean": 4.1, "tensor": [[4.25, 0, 0.88], [0, 4.48, 0], [-0.18, 0, 3.57]]}, {"site": "O1", "mean": -2.18, "tensor": [[-3.78, 0, -1.48], [0, -1.11, 0], [-1.24, 0, -1.64]]}, {"site": "O2", "mean": -1.75, "tensor": [[-1.67, 0, 0.16], [0, -1.43, 0], [0.53, 0, -2.17]]}, {"site": "O3", "mean": -2.06, "tensor": [[-1.59, -1.0, 0.35], [-0.85, -2.77, 0.82], [0.26, 0.54, -1.81]]}], "infrared_active_frequencies_cm-1": [55, 65, 119, 131, 174, 219, 262, 268, 376, 405, 421, 513, 580, 644, 931, 975, 999, 1100], "permittivity_that_each_adds": [2.42, 0.88, 0.01, 0.99, 0.12, 0.0, 1.05, 1.18, 0.09, 0.33, 0.11, 0.1, 0.02, 0.07, 0.38, 0.31, 0.05, 0.13], "other_optical_frequencies_cm-1": [101, 132, 182, 211, 248, 345, 412, 444, 515, 574, 649, 940, 1000, 1029, 1180], "highest_polar_longitudinal_frequency_cm-1": 1186}, "structure": {"cell": {"a": 8.402, "b": 5.304, "c": 7.913, "beta": 95.05}, "sites": [["Ba", "2a", 0, 0, 0], ["Nb", "2c", 0, 0, 0.5], ["P", "4i", 0.3668, 0, 0.7167], ["O", "4i", 0.2285, 0, 0.5732], ["O", "4i", 0.3106, 0, 0.8927], ["O", "8j", 0.0331, 0.2607, 0.3081]], "relaxed_in": "r²SCAN", "starting_structure": "a calculated one, made by putting other elements into a structure from the Materials Project or the Crystallography Open Database and relaxing it with the learned potential PET-OMat"}, "ground_state": {"method": "r²SCAN", "program": "dft", "energy_above_hull_meV_per_atom": 13, "magnetic_order": "antiferromagnetic"}, "notes_on_the_results": {"notes": ["Of the 8.23 that the ions add to the mean permittivity, 2.42 comes from the vibration at 55 cm⁻¹ (kinetic energy 54% Ba and 33% O), 1.18 from that at 268 cm⁻¹ (59% Nb and 32% O) and 1.05 from that at 262 cm⁻¹ (52% Nb and 46% O). The polar vibrations' mean frequency, weighted by what each adds and taken over inverse squares, is 87 cm⁻¹.", "The lowest optical vibration's kinetic energy is 54% Ba and 33% O, and the highest one's 58% O and 42% P.", "Where the gap without exact exchange is narrow or closed, as it is here, HSE06's electronic permittivity can be far off.", "The structure's symmetry forbids piezoelectricity.", "For comparison, the crystal was relaxed again and calculated wholly in PBEsol, with a U of 3.5 eV on Nb. Its volume there is 0.7% smaller. Its gap on the k-mesh is then 2.20 eV. That gives a mean electronic permittivity of 3.24 and a static one of 14.5, with the lowest vibration at 39 cm⁻¹. That relaxation, and any run in PBEsol with phonons or Berry phases, count in this record's times, but not in its values.", "The remaining notes are on the crystal's structure and ground state.", "Without a U, the gap in r²SCAN of a compound with moments on an open d shell can be several times too narrow."]}, "run_times": {"this_property": ["r²SCAN finite-difference Γ-point phonons with their ground state, 2 runs (24 atoms, spin-polarised): 15 min (90 k-points) and 30 min (270 k-points) on 16 vCPUs (AMD EPYC).", "r²SCAN single point with Berry-phase polarisation, 37 runs (24 atoms, 160 k-points, spin-polarised): 23 s to 2.5 min each on 16 vCPUs, summing to 43 min.", "HSE06 single point (24 atoms, 36 k-points, spin-polarised): 56 s on 16 vCPUs (AMD EPYC).", "HSE06 DFPT permittivity and Born charges with their ground state (24 atoms, 36 k-points, further k-points of its own for the field's response, spin-polarised): 13 min on 32 vCPUs (Intel Xeon).", "PBEsol+U single point, 3 runs (24 atoms, spin-polarised): from 14 s to 20 s (both of those: 36 k-points) on 16 vCPUs, summing to 49 s.", "PBEsol+U single point, 2 runs (24 atoms, 16 k-points, spin-polarised, light settings): 13 to 19 s each on 4 vCPUs (Intel Xeon).", "PBEsol+U search for the lowest filling of the orbitals, 2 runs (24 atoms, 12 k-points, spin-polarised, light settings): 11 to 70 s each on 4 vCPUs (Intel Xeon).", "PBEsol+U relaxation (24 atoms, 36 k-points, spin-polarised, 8 steps): 34 s on 16 vCPUs (Intel Xeon).", "PBEsol+U single point with band energies, 3 runs (24 atoms, 112 k-points, spin-polarised): from 17 s (bands at 30 k-points) to 28 s (bands at 148 k-points) on 16 vCPUs (AMD EPYC), summing to 66 s.", "PBEsol+U DFPT Γ-point phonons, permittivity and Born charges with their ground state (24 atoms, 54 k-points, further k-points of its own for the field's response, spin-polarised): 97 s on 16 vCPUs (AMD EPYC).", "Together these used 32 vCPU-hours."]}}